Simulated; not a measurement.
{"formula": "Ti2VAg", "space_group": "P4/mmm", "property": "optical response and colour of a metal", "method": {"name": "r²SCAN", "program": "dft", "known_error": "In our tests on 21 metals, its reflectance near 633 nm missed the measured one by 4 percentage points in the median, but by 19 to 28 in copper, TiN and AuAl₂, and in an earlier test by 38 in VN."}, "notes": ["The spectrum is that of independent particles, without local fields or spin–orbit coupling. The free electrons' damping isn't calculated, but taken as 0.1 eV. The transitions between bands are smeared by 0.1 eV, and their lifetimes, which would smooth peaks and dips, are left out.", "A reflectance is a flat surface's at normal incidence, and the colour is that of its mirror reflection in daylight. They and ε are means over polarisations. The film is free-standing and has that mean ε, and the sunlight is AM1.5G. The sphere is far smaller than the wavelength, and a value for a range is a mean over photon energy.", "r²SCAN puts the filled d bands of Ag too high, so any transitions from them begin too low, in a true metal by some tenths of an eV. These are the figures of the magnetic order that is given, and can change much with that order. The plasma energy and colour can be far off if the moments are false.", "The lowest plasmon is taken as the first energy at which ε₁ rises through zero with an ε₂ under 2, or under 5 if that zero is sharp. The strongest peak of energy loss can lie far higher. Over 8 eV ε₁ often grazes zero, so the plasmon can be many eV wide, and another zero could have counted. Its energy hasn't been tested against measurement.", "The remaining notes are on the crystal's structure and ground state.", "r²SCAN can give a metal moments that are too large, or that the real one lacks, and can choose the wrong order."], "caution": "The crystal's structure or ground state is in some doubt; see the notes after the results.", "values": {"unscreened_plasma_energy_of_free_electrons_eV": 3.84, "least_unscreened_plasma_energy_over_polarisations_eV": 3.79, "polarisation_of_plasmon_and_onset": "none, as they are those of the mean ε", "lowest_plasmon_eV": 11.97, "interband_onset_eV": null, "reflectance_percent": {"450 nm": 54, "550 nm": 57, "633 nm": 54, "650 nm": 54}, "permittivity_at_633_nm": {"ε1": 3.4, "ε2": 23}, "interband_ε2": {"0.5 eV": 71, "0.75 eV": 42, "1 eV": 32, "1.25 eV": 29, "1.5 eV": 27, "2 eV": 23, "3 eV": 18, "5 eV": 5.3}, "colour_CIELAB": {"L*": 79, "a*": -1, "b*": 2, "C*": 2}, "sunlight_absorbed_by_an_opaque_piece_percent": 42, "daylight_through_a_10_nm_film_percent": 19, "width_of_hyperbolic_range_eV": 0.0, "absorption_of_a_small_sphere_in_water_um2_per_um3": {"400 to 700 nm": 12, "700 to 1350 nm": 4.9}, "mean_interband_ε2_from_800_to_2500_nm": 37}, "structure": {"cell": {"a": 3.103, "c": 6.792}, "sites": [["Ti", "2g", 0, 0, 0.2246], ["V", "1c", 0.5, 0.5, 0], ["Ag", "1d", 0.5, 0.5, 0.5]], "relaxed_in": "r²SCAN", "starting_structure": "a calculated one from the Alexandria database"}, "ground_state": {"method": "r²SCAN", "program": "dft", "energy_above_hull_meV_per_atom": 43, "magnetic_order": "ferromagnetic", "kind_of_order_is_decided_in_this_method": false}, "notes_on_the_results": {"notes": ["The free electrons' plasma energy is 3.84 eV (3.8 across c and 3.9 along c). The mean ε₁ first rises through zero at 1.11 eV, but with an ε₂ of 31 that is too damped to count as a plasmon. The lowest zero that is sharp, or has little loss, is the plasmon at 11.97 eV.", "Up to 8 eV, the mean ε₂ of the transitions between bands has a local peak of 6.6 at 5.6 eV. It is already over 1 at 0.3 eV, the lowest energy that is looked at, so no onset is given. A clear window, in which it stays under 1 just above the plasmon, is looked for only where the plasmon lies under 5 eV.", "At 633 nm, depending on the polarisation, it reflects 54% across c and 52% along c, a contrast of 3 points by the unrounded values.", "The absorption of a small sphere of it in water has no strong, clear peak between 0.5 and 5 eV, but rises to 100 μm² per μm³ by 5 eV. The sphere's plasmon needs ε₁ near −3.5 and a small ε₂.", "From 2.37 eV to 3.44 eV, ε₁ is negative for one polarisation and positive for another, and that is the widest of several such stretches. But to count as hyperbolic it has to be larger in size than ε₂ in both, and no such range is 0.05 eV wide. Within that stretch it comes nearest at 2.73 eV, where ε is −3.3 + 20i across c and 2.7 + 17i along c.", "The remaining notes are on the crystal's structure and ground state.", "The magnetic order is undecided, since the lowest states are too close to rank with confidence."]}, "run_times": {"this_property": ["r²SCAN single point with independent-particle optics (4 atoms, 3,456 k-points, 66 bands, k·p interpolation between the k-points, spin-polarised): 3.8 min on 4 vCPUs (Intel Xeon)."]}}